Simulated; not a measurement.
{"material": "LaCu₂ on GaAs(001)", "family": "metallic compounds on III–V and II–VI semiconductors", "design": {"semiconductor": "GaAs", "face": "(001)", "contact": "LaCu2"}, "name": "LaCu₂ on GaAs(001)", "semiconductor": "GaAs", "semiconductor_face": "(001)", "contact": "LaCu2", "contact_structure": "relaxed from COD 1524225", "contact_space_group": "P6/mmm", "spin": "none, so any magnetic order is left out", "terminating_element": null, "segregated_element": null, "method": "Periodic cells of alternating semiconductor and contact, each with two interfaces and its own orientation of the contact, which takes the strain. The learned potential PET-MAD chose each cell's endings and arrangement. Our DFT code then relaxed all but the semiconductor's middle in r²SCAN (PAW, 480 eV). A barrier joins r²SCAN's Fermi level to the bulk's HSE06 band edges through the electrostatic potential in that middle, with spin–orbit coupling in the valence edge. It and the interface energy are means of the cell's two interfaces. The interface energy is against the bulk semiconductor and the strained contact, whose strain energy is the learned potential's, at the chemical potentials given, which are in the middle of any range that is left free, and against the pure element for any added atoms. That with no reservoir has each cell at the potentials that favour it least, of those that the two crystals allow. A relaxation has settled once its forces are under 0.12 eV/Å and the next step promises under 0.03 eV, or once they are under 0.35 eV/Å and two steps have gained under 0.03 eV.", "check_against_measurements": {"summary": "This method failed its comparison with measurements on such contacts. Against 47 published barriers of cleanly laid contacts on III–V crystals, nearly all pure metals and two on an antimony-covered face, it was 0.30 eV off (root mean square), and 0.19 eV too low on average. The difference between two contacts on one crystal was 0.22 eV off, which is worse than the 0.17 eV of predicting none, though the difference between two semiconductors under one metal did beat that. These compounds, the ordered alloys and interface energies are unchecked. So these values are this method's, and aren't known to be a real contact's.", "properties": {}}, "notes": ["arsenic's chemical potential is against its layers as r²SCAN relaxed them, which lie much further apart than in grey arsenic", "every interface is clean and at 0 K; the search lets the outer 3 to 4 Å of each crystal mix, which for a reactive metal can take up most or all of the contact, as that may be only 11 Å thick", "the search is short and can miss the lowest arrangement, and the barriers have no image lowering or band bending", "the k-mesh is shifted to leave out the zone's centre, so states at a band's very edge aren't sampled; a negative barrier means that the Fermi level lies in the band, and its size is rough", "VASP supplied the band edges' small steps from the k-mesh to the true extrema, and the spin–orbit shift"], "caution": "Some of these results are doubtful; see the notes after them.", "electron_barrier_eV": 0.27, "hole_barrier_eV": 0.96, "hse06_band_gap_eV": 1.23, "interface_energy_J_per_m2": -1.34, "interface_energy_with_no_reservoir_J_per_m2": -0.87, "values_are": "means over the cells", "cells_without_a_result": 0, "barrier_standard_error_eV": 0.12, "barrier_standard_error_is": "from the difference between a cell's two interfaces", "chemical_potentials_against_the_elements_eV": {"Ga": -0.45, "As": -0.45, "La": -0.3, "Cu": -0.15}, "cells": [{"contact_face": "(10-10)", "contact_strains_percent": [3.8, -6.8], "area_angstrom2": 80.4, "formula": "As46Cu29Ga40La22", "electron_barrier_eV": 0.21, "hole_barrier_eV": 1.01, "interface_energy_J_per_m2": -1.49, "rough_electron_barriers_at_the_semiconductors_upper_and_lower_faces_from_the_field_in_its_middle_eV": [0.34, 0.08], "depth_of_the_deepest_atom_whose_bonding_differs_from_the_bulks_angstrom": 4.5, "k_mesh": [4, 4, 1], "largest_force_eV_per_angstrom": 0.063, "relaxation_settled": true, "thickest_mixed_layer_angstrom": 5.5, "contact_atoms": 51, "contact_atoms_over_3.6_angstrom_from_the_semiconductors": 17, "structure_from_the_learned_potential": {"lattice_angstrom": [[4.01, 8.019, 0.0], [-8.019, 4.01, 0.0], [-3.526, -1.338, 38.048]], "species": ["Cu", "Cu", "Cu", "Cu", "Cu", "Cu", "Cu", "Ga", "Cu", "Cu", "Cu", "La", "La", "La", "La", "As", "As", "As", "As", "As", "La", "Ga", "Ga", "Ga", "Ga", "La", "As", "La", "As", "As", "As", "As", "Ga", "Ga", "Ga", "Ga", "Ga", "As", "As", "As", "As", "As", "Ga", "Ga", "Ga", "Ga", "Ga", "As", "As", "As", "As", "As", "Ga", "Ga", "Ga", "Ga", "Ga", "As", "As", "As", "As", "As", "Ga", "Ga", "Ga", "Ga", "Ga", "As", "As", "As", "As", "As", "Ga", "Ga", "Ga", "Ga", "Ga", "As", "As", "As", "As", "As", "Ga", "Ga", "Ga", "Ga", "Ga", "As", "As", "As", "As", "As", "Ga", "Ga", "Ga", "Ga", "La", "Ga", "As", "As", "La", "As", "La", "La", "La", "As", "Cu", "As", "Cu", "Cu", "Cu", "As", "Cu", "Cu", "Cu", "Cu", "Cu", "La", "La", "La", "La", "La", "Cu", "Cu", "Cu", "Cu", "Cu", "Cu", "Cu", "Cu", "Cu", "Cu", "La", "La", "La", "La", "La"], "cartesian_positions_angstrom": [[-0.375, 7.677, -16.141], [-3.786, 5.153, -16.13], [-2.755, 10.731, -16.002], [-1.255, 2.076, -16.006], [1.993, 4.383, -15.94], [-0.041, 0.374, -14.864], [-2.035, 6.385, -14.868], [-2.318, 3.876, -14.753], [0.448, 5.93, -14.662], [-1.827, 8.883, -14.641], [-4.517, 6.846, -14.603], [1.086, 8.759, -13.525], [-4.501, 9.51, -13.359], [-5.229, 4.08, -13.452], [0.401, 3.246, -13.308], [-0.098, 0.35, -12.467], [-1.665, 9.421, -12.214], [-2.504, 3.498, -12.181], [0.881, 6.03, -12.057], [-4.955, 6.729, -11.958], [-1.94, 6.472, -12.015], [-3.306, 10.665, -10.668], [-1.169, 1.872, -10.592], [-6.804, 6.377, -10.173], [2.36, 5.972, -10.068], [-0.081, 10.034, -9.725], [-6.295, 4.111, -8.905], [-3.965, 5.96, -9.173], [-1.914, 3.921, -8.643], [1.972, 8.002, -8.703], [-2.007, 8.063, -8.675], [1.965, 4.12, -8.488], [3.914, 8.08, -7.198], [-0.055, 7.868, -7.181], [-0.047, 4.003, -7.061], [-3.939, 8.194, -7.085], [-3.684, 3.901, -6.923], [-4.016, 1.88, -5.692], [-4.015, 6.04, -5.72], [-4.003, 10.131, -5.684], [0.008, 1.989, -5.694], [-0.007, 5.991, -5.66], [2.005, 6.015, -4.253], [-2.005, 2.005, -4.253], [-2.005, 6.015, -4.253], [-2.005, 10.024, -4.253], [-6.015, 6.015, -4.253], [2.005, 8.019, -2.835], [-2.005, 4.01, -2.835], [-2.005, 8.019, -2.835], [-6.015, 4.01, -2.835], [2.005, 4.01, -2.835], [-4.01, 8.019, -1.418], [4.01, 8.019, -1.418], [0.0, 4.01, -1.418], [0.0, 8.019, -1.418], [-4.01, 4.01, -1.418], [-4.01, 10.024, 0.0], [0.0, 2.005, 0.0], [0.0, 6.015, 0.0], [-4.01, 2.005, 0.0], [-4.01, 6.015, 0.0], [-2.005, 6.015, 1.418], [-2.005, 10.024, 1.418], [-6.015, 6.015, 1.418], [2.005, 6.015, 1.418], [-2.005, 2.005, 1.418], [-2.005, 8.019, 2.835], [-6.015, 4.01, 2.835], [2.005, 4.01, 2.835], [2.005, 8.019, 2.835], [-2.005, 4.01, 2.835], [0.0, 4.01, 4.253], [0.0, 8.019, 4.253], [-4.01, 4.01, 4.253], [-4.01, 8.019, 4.253], [0.0, 0.0, 4.253], [0.035, 6.032, 5.707], [-4.024, 1.997, 5.729], [-3.992, 5.997, 5.626], [-3.982, 10.042, 5.679], [-0.053, 2.001, 5.682], [-6.002, 5.977, 6.976], [-2.015, 5.972, 7.048], [2.065, 6.124, 7.107], [-2.019, 10.011, 7.157], [-2.037, 2.05, 7.168], [-5.948, 8.0, 8.37], [-2.121, 4.076, 8.588], [-2.131, 7.872, 8.584], [-6.04, 4.073, 8.604], [2.085, 8.135, 8.744], [0.034, 3.76, 9.678], [-4.315, 7.034, 9.993], [-0.067, 7.753, 9.929], [0.117, 1.23, 10.008], [-3.804, 10.006, 10.296], [-4.135, 4.403, 10.18], [0.726, 5.69, 11.198], [-1.213, 8.954, 11.806], [-2.243, 6.09, 11.932], [-7.474, 4.262, 12.233], [1.227, 3.216, 12.849], [1.604, 8.156, 12.939], [-4.834, 3.391, 13.312], [-1.567, 3.164, 14.072], [-1.094, 8.269, 14.184], [-4.191, 6.294, 14.265], [-3.517, 8.755, 14.207], [-0.529, 5.649, 14.255], [-3.775, 11.21, 14.395], [2.063, 5.704, 14.544], [-2.681, 4.804, 15.422], [-0.404, 1.374, 15.474], [-1.995, 10.115, 15.675], [0.517, 7.246, 15.717], [-5.227, 7.832, 15.765], [-3.084, 1.946, 16.826], [-5.579, 5.033, 16.866], [0.066, 4.275, 16.869], [-2.318, 7.444, 16.87], [3.297, 6.693, 17.147], [-1.868, 10.285, 18.155], [-0.322, 1.512, 18.055], [-2.712, 4.678, 17.989], [-5.181, 7.839, 18.184], [0.463, 7.113, 18.179], [-0.745, 8.685, 19.563], [-7.132, 3.906, 19.496], [-1.529, 3.094, 19.504], [-3.887, 6.252, 19.449], [1.648, 5.467, 19.551], [2.005, 8.311, 20.792], [-4.256, 3.514, 20.698], [1.238, 2.641, 20.746], [-1.107, 5.848, 20.788], [-3.549, 9.074, 20.76]]}, "structure_relaxed_in_r2scan": {"lattice_angstrom": [[4.01, 8.019, 0.0], [-8.019, 4.01, 0.0], [-3.514, -1.375, 38.191]], "species": ["Cu", "Cu", "Cu", "Cu", "Cu", "Cu", "Cu", "Ga", "Cu", "Cu", "Cu", "La", "La", "La", "La", "As", "As", "As", "As", "As", "La", "Ga", "Ga", "Ga", "Ga", "La", "As", "La", "As", "As", "As", "As", "Ga", "Ga", "Ga", "Ga", "Ga", "As", "As", "As", "As", "As", "Ga", "Ga", "Ga", "Ga", "Ga", "As", "As", "As", "As", "As", "Ga", "Ga", "Ga", "Ga", "Ga", "As", "As", "As", "As", "As", "Ga", "Ga", "Ga", "Ga", "Ga", "As", "As", "As", "As", "As", "Ga", "Ga", "Ga", "Ga", "Ga", "As", "As", "As", "As", "As", "Ga", "Ga", "Ga", "Ga", "Ga", "As", "As", "As", "As", "As", "Ga", "Ga", "Ga", "Ga", "La", "Ga", "As", "As", "La", "As", "La", "La", "La", "As", "Cu", "As", "Cu", "Cu", "Cu", "As", "Cu", "Cu", "Cu", "Cu", "Cu", "La", "La", "La", "La", "La", "Cu", "Cu", "Cu", "Cu", "Cu", "Cu", "Cu", "Cu", "Cu", "Cu", "La", "La", "La", "La", "La"], "cartesian_positions_angstrom": [[-0.348, 7.771, -16.202], [-3.756, 5.232, -16.201], [-2.709, 10.769, -16.067], [-1.23, 2.158, -16.067], [1.999, 4.424, -15.989], [-0.026, 0.41, -14.949], [-2.005, 6.488, -14.986], [-2.21, 4.009, -14.82], [0.427, 5.954, -14.742], [-1.796, 8.944, -14.662], [-4.478, 6.898, -14.643], [1.132, 8.82, -13.53], [-4.495, 9.538, -13.448], [-5.186, 4.072, -13.52], [0.445, 3.295, -13.358], [-0.033, 0.384, -12.535], [-1.67, 9.448, -12.193], [-2.454, 3.536, -12.294], [0.932, 6.071, -12.086], [-4.94, 6.742, -12.025], [-1.919, 6.484, -12.2], [-3.32, 10.703, -10.673], [-1.193, 1.842, -10.715], [-6.835, 6.384, -10.211], [2.325, 6.038, -10.027], [-0.011, 9.999, -9.716], [-6.238, 4.133, -8.902], [-3.897, 5.977, -9.307], [-1.955, 3.922, -8.577], [1.925, 7.984, -8.548], [-1.989, 8.075, -8.594], [1.976, 4.101, -8.514], [3.947, 8.072, -7.201], [-0.055, 7.804, -7.115], [-0.038, 3.982, -7.08], [-3.938, 8.187, -7.071], [-3.717, 3.922, -6.872], [-4.025, 1.867, -5.669], [-4.018, 6.059, -5.697], [-4.003, 10.129, -5.67], [0.011, 1.982, -5.682], [-0.016, 5.93, -5.615], [2.005, 6.015, -4.253], [-2.005, 2.005, -4.253], [-2.005, 6.015, -4.253], [-2.005, 10.024, -4.253], [-6.015, 6.015, -4.253], [2.005, 8.019, -2.835], [-2.005, 4.01, -2.835], [-2.005, 8.019, -2.835], [-6.015, 4.01, -2.835], [2.005, 4.01, -2.835], [-4.01, 8.019, -1.418], [4.01, 8.019, -1.418], [0.0, 4.01, -1.418], [0.0, 8.019, -1.418], [-4.01, 4.01, -1.418], [-4.01, 10.024, 0.0], [0.0, 2.005, 0.0], [0.0, 6.015, 0.0], [-4.01, 2.005, 0.0], [-4.01, 6.015, 0.0], [-2.005, 6.015, 1.418], [-2.005, 10.024, 1.418], [-6.015, 6.015, 1.418], [2.005, 6.015, 1.418], [-2.005, 2.005, 1.418], [-2.005, 8.019, 2.835], [-6.015, 4.01, 2.835], [2.005, 4.01, 2.835], [2.005, 8.019, 2.835], [-2.005, 4.01, 2.835], [0.0, 4.01, 4.253], [0.0, 8.019, 4.253], [-4.01, 4.01, 4.253], [-4.01, 8.019, 4.253], [0.0, 0.0, 4.253], [0.026, 6.033, 5.695], [-4.037, 1.997, 5.702], [-3.984, 5.997, 5.607], [-3.981, 10.039, 5.67], [-0.06, 2.001, 5.656], [-6.004, 5.957, 6.946], [-2.019, 5.967, 7.057], [2.062, 6.107, 7.104], [-2.024, 10.005, 7.162], [-2.052, 2.047, 7.139], [-5.923, 7.973, 8.314], [-2.15, 4.054, 8.554], [-2.147, 7.88, 8.572], [-6.045, 4.079, 8.568], [2.073, 8.125, 8.681], [0.04, 3.772, 9.595], [-4.319, 7.034, 10.009], [-0.062, 7.771, 9.912], [0.116, 1.233, 9.942], [-3.835, 9.996, 10.377], [-4.16, 4.382, 10.2], [0.7, 5.673, 11.134], [-1.173, 8.95, 11.82], [-2.266, 6.11, 12.002], [-7.499, 4.308, 12.198], [1.276, 3.234, 12.808], [1.591, 8.176, 12.969], [-4.828, 3.43, 13.314], [-1.543, 3.213, 14.055], [-1.102, 8.267, 14.212], [-4.224, 6.294, 14.307], [-3.542, 8.758, 14.215], [-0.483, 5.619, 14.223], [-3.778, 11.236, 14.395], [2.08, 5.661, 14.504], [-2.671, 4.816, 15.444], [-0.407, 1.384, 15.514], [-1.992, 10.121, 15.665], [0.497, 7.21, 15.736], [-5.213, 7.846, 15.843], [-3.084, 1.954, 16.853], [-5.593, 5.047, 16.92], [0.05, 4.284, 16.88], [-2.299, 7.457, 16.865], [3.292, 6.688, 17.13], [-1.853, 10.3, 18.16], [-0.31, 1.541, 18.109], [-2.702, 4.696, 18.046], [-5.183, 7.828, 18.258], [0.472, 7.132, 18.193], [-0.72, 8.724, 19.607], [-7.127, 3.924, 19.528], [-1.485, 3.125, 19.571], [-3.843, 6.286, 19.52], [1.67, 5.492, 19.586], [2.004, 8.343, 20.828], [-4.206, 3.549, 20.733], [1.259, 2.67, 20.83], [-1.067, 5.881, 20.826], [-3.497, 9.14, 20.783]]}}, {"contact_face": "(10-10)", "contact_strains_percent": [3.8, -6.8], "area_angstrom2": 64.3, "formula": "As36Cu24Ga32La19", "electron_barrier_eV": 0.22, "hole_barrier_eV": 1.0, "interface_energy_J_per_m2": -1.42, "k_mesh": [4, 4, 1], "largest_force_eV_per_angstrom": 0.051, "relaxation_settled": true, "thickest_mixed_layer_angstrom": 4.6, "contact_atoms": 43, "contact_atoms_over_3.6_angstrom_from_the_semiconductors": 20, "structure_from_the_learned_potential": {"lattice_angstrom": [[8.019, 0.0, 0.0], [0.0, 8.019, 0.0], [-2.31, -1.499, 38.463]], "species": ["Cu", "Cu", "Cu", "Cu", "Cu", "Cu", "As", "Cu", "Cu", "La", "La", "La", "As", "La", "As", "As", "Ga", "Ga", "Ga", "Ga", "La", "As", "As", "As", "As", "Ga", "Ga", "Ga", "Ga", "As", "As", "As", "As", "Ga", "Ga", "Ga", "Ga", "As", "As", "As", "As", "Ga", "Ga", "Ga", "Ga", "As", "As", "As", "As", "Ga", "Ga", "Ga", "Ga", "As", "As", "As", "As", "Ga", "Ga", "Ga", "Ga", "As", "As", "As", "As", "Ga", "Ga", "Ga", "Ga", "As", "As", "As", "As", "Ga", "Ga", "La", "La", "Ga", "Ga", "As", "As", "As", "As", "La", "La", "La", "La", "Cu", "Cu", "Cu", "Cu", "Cu", "Cu", "Cu", "Cu", "La", "La", "La", "La", "Cu", "Cu", "Cu", "Cu", "Cu", "Cu", "Cu", "Cu", "La", "La", "La", "La"], "cartesian_positions_angstrom": [[4.195, 7.774, -15.914], [0.471, 7.677, -15.797], [4.426, 3.598, -15.704], [0.235, 3.66, -15.603], [6.314, 7.691, -14.755], [4.568, 5.786, -14.621], [0.211, 5.788, -14.25], [8.014, 1.528, -14.293], [4.766, 1.554, -14.339], [2.396, 3.556, -13.344], [2.503, 7.709, -13.363], [6.389, 3.611, -12.896], [4.273, 5.568, -12.309], [6.404, 7.593, -12.002], [0.47, 1.701, -11.622], [4.188, 1.687, -11.563], [0.532, 5.228, -11.44], [1.11, 7.41, -10.517], [2.27, 2.229, -9.952], [6.036, 1.995, -9.855], [3.838, 6.047, -9.542], [6.019, 4.076, -8.668], [6.177, 7.879, -8.696], [1.925, 4.15, -8.514], [2.031, 0.276, -8.417], [4.018, 3.888, -7.132], [7.934, 3.985, -7.115], [4.198, 0.035, -7.085], [-0.01, 0.015, -7.046], [4.028, 5.972, -5.74], [4.019, 1.982, -5.66], [8.019, 5.997, -5.695], [7.996, 2.017, -5.665], [6.015, 2.005, -4.253], [6.015, 6.015, -4.253], [2.005, 2.005, -4.253], [2.005, 6.015, -4.253], [6.015, 4.01, -2.835], [6.015, 0.0, -2.835], [2.005, 4.01, -2.835], [2.005, 0.0, -2.835], [0.0, 0.0, -1.418], [0.0, 4.01, -1.418], [4.01, 0.0, -1.418], [4.01, 4.01, -1.418], [0.0, 2.005, 0.0], [0.0, 6.015, 0.0], [4.01, 2.005, 0.0], [4.01, 6.015, 0.0], [2.005, 6.015, 1.418], [2.005, 2.005, 1.418], [6.015, 6.015, 1.418], [6.015, 2.005, 1.418], [2.005, 0.0, 2.835], [2.005, 4.01, 2.835], [6.015, 0.0, 2.835], [6.015, 4.01, 2.835], [4.01, 4.01, 4.253], [4.01, 0.0, 4.253], [8.019, 4.01, 4.253], [8.019, 0.0, 4.253], [4.01, 6.01, 5.698], [4.01, 2.008, 5.66], [8.02, 6.018, 5.66], [8.02, 2.001, 5.698], [6.046, 5.98, 7.094], [1.974, 5.978, 7.095], [2.036, 1.971, 7.095], [5.984, 1.969, 7.094], [1.931, 7.972, 8.629], [6.08, 7.976, 8.632], [5.941, 3.963, 8.628], [2.07, 3.967, 8.633], [4.0, 0.985, 9.47], [8.009, 4.994, 9.472], [4.009, 5.861, 10.086], [-0.002, 1.851, 10.086], [4.008, 2.869, 10.996], [8.017, 6.879, 10.998], [6.076, 2.146, 12.536], [1.948, 2.144, 12.535], [2.066, 6.156, 12.536], [5.957, 6.154, 12.539], [0.002, 4.205, 13.606], [4.012, 0.196, 13.609], [4.012, 4.161, 13.758], [8.021, 0.151, 13.758], [2.04, 6.198, 15.035], [6.039, 2.192, 15.035], [1.989, 2.191, 15.034], [5.987, 6.199, 15.039], [1.988, 4.195, 16.358], [5.984, 0.188, 16.366], [2.049, 0.185, 16.353], [6.043, 4.194, 16.37], [8.013, 6.208, 17.57], [8.014, 2.184, 17.568], [4.02, 6.192, 17.599], [4.019, 2.198, 17.59], [1.984, 4.173, 18.836], [2.009, 0.214, 18.823], [6.054, 4.177, 18.862], [6.022, 0.215, 18.859], [1.967, 6.216, 20.123], [2.022, 2.181, 20.228], [6.072, 6.203, 20.21], [6.017, 2.206, 20.304], [7.984, 0.247, 21.414], [8.051, 4.162, 21.472], [4.055, 0.182, 21.476], [4.013, 4.175, 21.397]]}, "structure_relaxed_in_r2scan": {"lattice_angstrom": [[8.019, 0.0, 0.0], [0.0, 8.019, 0.0], [-2.388, -1.435, 38.697]], "species": ["Cu", "Cu", "Cu", "Cu", "Cu", "Cu", "As", "Cu", "Cu", "La", "La", "La", "As", "La", "As", "As", "Ga", "Ga", "Ga", "Ga", "La", "As", "As", "As", "As", "Ga", "Ga", "Ga", "Ga", "As", "As", "As", "As", "Ga", "Ga", "Ga", "Ga", "As", "As", "As", "As", "Ga", "Ga", "Ga", "Ga", "As", "As", "As", "As", "Ga", "Ga", "Ga", "Ga", "As", "As", "As", "As", "Ga", "Ga", "Ga", "Ga", "As", "As", "As", "As", "Ga", "Ga", "Ga", "Ga", "As", "As", "As", "As", "Ga", "Ga", "La", "La", "Ga", "Ga", "As", "As", "As", "As", "La", "La", "La", "La", "Cu", "Cu", "Cu", "Cu", "Cu", "Cu", "Cu", "Cu", "La", "La", "La", "La", "Cu", "Cu", "Cu", "Cu", "Cu", "Cu", "Cu", "Cu", "La", "La", "La", "La"], "cartesian_positions_angstrom": [[4.334, 7.714, -16.021], [0.557, 7.614, -15.947], [4.472, 3.478, -15.77], [0.329, 3.595, -15.743], [6.457, 7.458, -14.811], [4.581, 5.716, -14.729], [0.31, 5.788, -14.243], [7.889, 1.482, -14.508], [5.098, 1.436, -14.491], [2.389, 3.625, -13.36], [2.527, 7.808, -13.45], [6.421, 3.663, -13.074], [4.307, 5.6, -12.395], [6.368, 7.644, -12.011], [0.362, 1.862, -11.397], [4.147, 1.75, -11.515], [0.519, 5.262, -11.382], [1.102, 7.501, -10.634], [2.282, 2.18, -9.827], [6.08, 2.065, -9.823], [3.774, 6.05, -9.67], [6.014, 4.166, -8.626], [6.093, 7.906, -8.667], [1.954, 4.142, -8.45], [1.991, 0.168, -8.394], [4.04, 3.932, -7.091], [7.937, 4.002, -7.103], [4.15, 0.055, -7.081], [-0.061, 0.012, -7.063], [4.025, 6.004, -5.699], [4.017, 1.996, -5.638], [8.012, 6.008, -5.672], [7.995, 2.017, -5.66], [6.015, 2.005, -4.253], [6.015, 6.015, -4.253], [2.005, 2.005, -4.253], [2.005, 6.015, -4.253], [6.015, 4.01, -2.835], [6.015, 0.0, -2.835], [2.005, 4.01, -2.835], [2.005, 0.0, -2.835], [0.0, 0.0, -1.418], [0.0, 4.01, -1.418], [4.01, 0.0, -1.418], [4.01, 4.01, -1.418], [0.0, 2.005, 0.0], [0.0, 6.015, 0.0], [4.01, 2.005, 0.0], [4.01, 6.015, 0.0], [2.005, 6.015, 1.418], [2.005, 2.005, 1.418], [6.015, 6.015, 1.418], [6.015, 2.005, 1.418], [2.005, 0.0, 2.835], [2.005, 4.01, 2.835], [6.015, 0.0, 2.835], [6.015, 4.01, 2.835], [4.01, 4.01, 4.253], [4.01, 0.0, 4.253], [8.019, 4.01, 4.253], [8.019, 0.0, 4.253], [4.012, 6.011, 5.679], [4.011, 2.01, 5.65], [8.021, 6.02, 5.65], [8.02, 2.002, 5.678], [6.04, 5.995, 7.086], [1.984, 5.997, 7.083], [2.029, 1.986, 7.084], [5.992, 1.982, 7.085], [1.93, 7.99, 8.578], [6.094, 7.989, 8.58], [5.94, 3.977, 8.58], [2.084, 3.981, 8.578], [4.012, 0.942, 9.482], [8.021, 4.968, 9.462], [4.015, 5.817, 10.166], [0.004, 1.813, 10.16], [4.014, 2.823, 11.029], [8.024, 6.837, 11.026], [6.096, 2.149, 12.538], [1.937, 2.144, 12.539], [2.078, 6.154, 12.54], [5.953, 6.151, 12.547], [0.01, 4.231, 13.668], [4.02, 0.225, 13.637], [4.012, 4.132, 13.796], [8.025, 0.12, 13.792], [2.096, 6.197, 15.08], [6.093, 2.187, 15.077], [1.936, 2.183, 15.076], [5.936, 6.193, 15.086], [1.98, 4.189, 16.413], [5.977, 0.188, 16.417], [2.046, 0.184, 16.41], [6.046, 4.187, 16.423], [8.019, 6.198, 17.621], [8.024, 2.192, 17.642], [4.01, 6.193, 17.651], [4.014, 2.197, 17.633], [2.002, 4.165, 18.906], [2.006, 0.212, 18.898], [6.034, 4.178, 18.931], [6.012, 0.212, 18.902], [1.958, 6.206, 20.24], [2.031, 2.169, 20.358], [6.08, 6.2, 20.3], [6.01, 2.204, 20.402], [7.986, 0.251, 21.526], [8.088, 4.17, 21.585], [4.061, 0.16, 21.503], [3.987, 4.127, 21.532]]}}, {"contact_face": "(10-11)", "contact_strains_percent": [7.0, -2.3], "area_angstrom2": 48.2, "formula": "As28Cu21Ga24La14", "electron_barrier_eV": 0.25, "hole_barrier_eV": 0.97, "interface_energy_J_per_m2": -1.34, "rough_electron_barriers_at_the_semiconductors_upper_and_lower_faces_from_the_field_in_its_middle_eV": [-0.1, 0.6], "k_mesh": [6, 4, 1], "largest_force_eV_per_angstrom": 0.062, "relaxation_settled": true, "thickest_mixed_layer_angstrom": 5.3, "contact_atoms": 35, "contact_atoms_over_3.6_angstrom_from_the_semiconductors": 13, "structure_from_the_learned_potential": {"lattice_angstrom": [[4.01, 4.01, 0.0], [-8.019, 4.01, 0.0], [-1.918, 2.944, 39.879]], "species": ["Cu", "Cu", "La", "La", "Cu", "Cu", "Cu", "As", "Cu", "La", "As", "As", "La", "La", "Ga", "Ga", "Ga", "Cu", "As", "As", "As", "Ga", "Ga", "Ga", "As", "As", "As", "Ga", "Ga", "Ga", "As", "As", "As", "Ga", "Ga", "Ga", "As", "As", "As", "Ga", "Ga", "Ga", "As", "As", "As", "Ga", "Ga", "Ga", "As", "As", "As", "Ga", "Ga", "Ga", "As", "As", "As", "Ga", "Ga", "Ga", "La", "La", "As", "As", "As", "La", "La", "Cu", "Cu", "Cu", "La", "As", "Cu", "Cu", "Cu", "Cu", "Cu", "La", "La", "Cu", "Cu", "Cu", "Cu", "La", "La", "Cu", "Cu"], "cartesian_positions_angstrom": [[0.472, 4.255, -16.474], [-3.477, 6.282, -16.523], [-0.54, 1.246, -16.178], [-4.517, 3.411, -15.99], [2.141, 2.491, -15.758], [-1.874, 4.83, -15.283], [-4.062, 6.414, -14.13], [-2.045, 2.678, -14.116], [-6.151, 4.799, -13.955], [0.489, 4.197, -13.439], [-1.801, 6.48, -13.234], [-5.713, 6.297, -12.136], [-3.405, 4.13, -11.854], [-7.673, 4.217, -11.191], [-0.721, 5.326, -10.786], [-2.202, 1.859, -10.15], [-5.098, 5.954, -9.637], [-2.663, 5.964, -9.542], [-2.056, 3.858, -8.597], [-6.008, 3.965, -8.514], [2.062, 3.988, -8.545], [-0.026, 3.972, -7.168], [-3.986, 3.991, -7.067], [0.002, 0.078, -7.046], [-4.004, 6.031, -5.69], [0.003, 2.047, -5.649], [-4.015, 1.964, -5.697], [-2.005, 2.005, -4.253], [-2.005, 6.015, -4.253], [-6.015, 6.015, -4.253], [-2.005, 4.01, -2.835], [-6.015, 4.01, -2.835], [2.005, 4.01, -2.835], [0.0, 0.0, -1.418], [0.0, 4.01, -1.418], [-4.01, 4.01, -1.418], [0.0, 2.005, 0.0], [0.0, 6.015, 0.0], [-4.01, 6.015, 0.0], [-2.005, 6.015, 1.418], [2.005, 2.005, 1.418], [-2.005, 2.005, 1.418], [-6.015, 4.01, 2.835], [2.005, 4.01, 2.835], [-2.005, 4.01, 2.835], [0.0, 4.01, 4.253], [-4.01, 4.01, 4.253], [0.0, 0.0, 4.253], [-0.007, 6.02, 5.661], [-4.006, 6.007, 5.686], [-0.012, 2.006, 5.718], [-1.989, 5.974, 7.067], [-2.059, 2.049, 7.095], [-5.996, 5.953, 7.104], [2.109, 4.019, 8.513], [-2.023, 4.057, 8.609], [-5.96, 3.916, 8.628], [0.135, 3.33, 9.785], [-4.199, 5.119, 9.877], [0.138, 0.769, 9.816], [-2.369, 2.062, 10.895], [-2.241, 6.276, 11.813], [-0.181, 4.075, 12.158], [-0.246, 0.422, 12.341], [-4.021, 3.943, 12.785], [1.986, 2.274, 13.328], [-1.692, 2.581, 14.489], [-3.803, 7.912, 14.688], [-3.245, 5.336, 14.531], [0.258, 4.293, 15.952], [-5.263, 2.995, 15.88], [1.029, 1.702, 16.218], [-4.511, 6.232, 16.278], [-1.459, 0.43, 16.64], [-2.494, 4.441, 16.758], [-7.468, 3.816, 17.982], [-3.24, 1.944, 17.788], [-0.521, 3.014, 18.545], [-4.69, 5.021, 18.832], [2.309, 4.187, 19.052], [-1.76, 6.052, 18.747], [1.65, 2.611, 20.83], [-2.362, 4.571, 20.709], [0.428, 5.708, 21.061], [-3.554, 7.728, 21.253], [-0.701, 2.79, 21.583], [-4.698, 4.85, 21.714]]}, "structure_relaxed_in_r2scan": {"lattice_angstrom": [[4.01, 4.01, 0.0], [-8.019, 4.01, 0.0], [-1.856, 2.956, 39.926]], "species": ["Cu", "Cu", "La", "La", "Cu", "Cu", "Cu", "As", "Cu", "La", "As", "As", "La", "La", "Ga", "Ga", "Ga", "Cu", "As", "As", "As", "Ga", "Ga", "Ga", "As", "As", "As", "Ga", "Ga", "Ga", "As", "As", "As", "Ga", "Ga", "Ga", "As", "As", "As", "Ga", "Ga", "Ga", "As", "As", "As", "Ga", "Ga", "Ga", "As", "As", "As", "Ga", "Ga", "Ga", "As", "As", "As", "Ga", "Ga", "Ga", "La", "La", "As", "As", "As", "La", "La", "Cu", "Cu", "Cu", "La", "As", "Cu", "Cu", "Cu", "Cu", "Cu", "La", "La", "Cu", "Cu", "Cu", "Cu", "La", "La", "Cu", "Cu"], "cartesian_positions_angstrom": [[0.478, 4.213, -16.515], [-3.472, 6.3, -16.492], [-0.59, 1.26, -16.202], [-4.551, 3.398, -16.005], [2.157, 2.467, -15.747], [-1.891, 4.806, -15.301], [-4.042, 6.512, -14.107], [-2.074, 2.685, -14.121], [-6.218, 4.797, -13.988], [0.488, 4.176, -13.452], [-1.788, 6.476, -13.207], [-5.695, 6.272, -12.154], [-3.415, 4.179, -11.907], [-7.678, 4.228, -11.186], [-0.697, 5.307, -10.752], [-2.204, 1.881, -10.147], [-5.074, 5.964, -9.601], [-2.652, 5.949, -9.456], [-2.055, 3.847, -8.56], [-5.999, 3.981, -8.486], [2.055, 4.003, -8.529], [-0.026, 3.971, -7.166], [-3.988, 3.988, -7.057], [0.006, 0.089, -7.051], [-4.005, 6.035, -5.674], [0.005, 2.051, -5.632], [-4.014, 1.96, -5.679], [-2.005, 2.005, -4.253], [-2.005, 6.015, -4.253], [-6.015, 6.015, -4.253], [-2.005, 4.01, -2.835], [-6.015, 4.01, -2.835], [2.005, 4.01, -2.835], [0.0, 0.0, -1.418], [0.0, 4.01, -1.418], [-4.01, 4.01, -1.418], [0.0, 2.005, 0.0], [0.0, 6.015, 0.0], [-4.01, 6.015, 0.0], [-2.005, 6.015, 1.418], [2.005, 2.005, 1.418], [-2.005, 2.005, 1.418], [-6.015, 4.01, 2.835], [2.005, 4.01, 2.835], [-2.005, 4.01, 2.835], [0.0, 4.01, 4.253], [-4.01, 4.01, 4.253], [0.0, 0.0, 4.253], [-0.038, 6.018, 5.65], [-3.998, 6.01, 5.669], [-0.008, 2.009, 5.7], [-2.008, 5.987, 7.098], [-2.075, 2.04, 7.06], [-5.985, 5.961, 7.088], [2.081, 4.029, 8.473], [-2.061, 4.016, 8.55], [-5.967, 3.957, 8.611], [0.104, 3.33, 9.722], [-4.186, 5.076, 9.918], [0.095, 0.77, 9.796], [-2.412, 2.1, 10.928], [-2.28, 6.287, 11.905], [-0.185, 4.083, 12.094], [-0.242, 0.47, 12.302], [-4.012, 3.902, 12.817], [2.023, 2.285, 13.325], [-1.634, 2.557, 14.502], [-3.781, 7.874, 14.685], [-3.208, 5.324, 14.562], [0.219, 4.356, 15.95], [-5.205, 2.993, 15.882], [1.057, 1.648, 16.201], [-4.503, 6.224, 16.291], [-1.503, 0.396, 16.632], [-2.463, 4.441, 16.751], [-7.469, 3.807, 17.962], [-3.222, 1.931, 17.826], [-0.503, 2.989, 18.525], [-4.642, 5.038, 18.862], [2.315, 4.173, 19.048], [-1.735, 6.067, 18.761], [1.64, 2.603, 20.837], [-2.338, 4.563, 20.71], [0.451, 5.678, 21.086], [-3.569, 7.755, 21.259], [-0.705, 2.784, 21.6], [-4.699, 4.846, 21.728]]}}, {"contact_face": "(10-10)", "contact_strains_percent": [4.0, -7.0], "area_angstrom2": 96.5, "formula": "As54Cu35Ga48La25", "electron_barrier_eV": 0.38, "hole_barrier_eV": 0.85, "interface_energy_J_per_m2": -1.1, "rough_electron_barriers_at_the_semiconductors_upper_and_lower_faces_from_the_field_in_its_middle_eV": [0.11, 0.65], "k_mesh": [4, 4, 1], "largest_force_eV_per_angstrom": 0.1, "relaxation_settled": true, "thickest_mixed_layer_angstrom": 4.7, "contact_atoms": 60, "contact_atoms_over_3.6_angstrom_from_the_semiconductors": 20, "structure_from_the_learned_potential": {"lattice_angstrom": [[4.01, 8.019, 0.0], [-8.019, 8.019, 0.0], [-3.789, -1.349, 37.142]], "species": ["Cu", "Cu", "Cu", "As", "Cu", "As", "Cu", "As", "As", "Cu", "Cu", "Cu", "Cu", "La", "As", "La", "La", "La", "Cu", "As", "Ga", "Ga", "Ga", "Ga", "La", "Cu", "Ga", "Ga", "As", "As", "As", "As", "As", "As", "Ga", "Ga", "Ga", "Ga", "Ga", "Ga", "As", "As", "As", "As", "As", "As", "Ga", "Ga", "Ga", "Ga", "Ga", "Ga", "As", "As", "As", "As", "As", "As", "Ga", "Ga", "Ga", "Ga", "Ga", "Ga", "As", "As", "As", "As", "As", "As", "Ga", "Ga", "Ga", "Ga", "Ga", "Ga", "As", "As", "As", "As", "As", "As", "Ga", "Ga", "Ga", "Ga", "Ga", "Ga", "As", "As", "As", "As", "As", "As", "Ga", "Ga", "Ga", "Ga", "Ga", "Ga", "As", "As", "As", "Ga", "As", "As", "As", "Ga", "La", "Ga", "Ga", "Ga", "Ga", "La", "La", "As", "As", "As", "As", "As", "La", "La", "La", "La", "La", "Cu", "As", "Cu", "Cu", "Cu", "Cu", "Cu", "Cu", "Cu", "Cu", "Cu", "Cu", "Cu", "La", "La", "La", "La", "La", "La", "Cu", "Cu", "Cu", "Cu", "Cu", "Cu", "Cu", "Cu", "Cu", "Cu", "Cu", "Cu", "La", "La", "La", "La", "La", "La"], "cartesian_positions_angstrom": [[-1.847, 12.597, -14.849], [-2.568, 7.117, -14.882], [0.716, 9.745, -14.639], [-4.751, 10.003, -14.898], [-4.27, 15.092, -14.634], [1.058, 4.821, -14.221], [-4.149, 5.866, -13.582], [-1.057, 8.446, -13.545], [-2.092, 2.702, -12.802], [-3.962, 12.09, -13.352], [-2.551, 14.158, -13.163], [1.897, 2.681, -12.96], [-6.254, 12.804, -11.901], [-1.246, 5.462, -12.439], [-7.169, 8.43, -12.688], [-4.055, 8.564, -12.356], [1.901, 7.742, -12.368], [-1.05, 11.373, -12.135], [-3.99, 13.552, -11.376], [-3.994, 5.894, -11.109], [-0.761, 8.431, -10.903], [-4.601, 11.188, -10.894], [-2.194, 14.01, -9.92], [2.091, 5.884, -9.838], [0.344, 2.151, -10.236], [1.224, 9.949, -10.264], [-2.512, 9.968, -9.78], [-1.984, 6.36, -9.668], [-1.912, 3.981, -8.805], [-6.03, 8.095, -8.658], [2.007, 8.129, -8.757], [-1.924, 12.001, -8.5], [-5.877, 11.933, -8.476], [-2.176, 8.162, -8.15], [-3.994, 16.024, -7.19], [-3.874, 3.974, -7.175], [0.069, 8.073, -7.103], [-0.026, 3.984, -7.13], [-3.908, 12.023, -7.023], [-4.255, 8.001, -6.95], [-0.01, 1.981, -5.703], [0.016, 6.017, -5.728], [0.05, 10.042, -5.68], [-4.017, 5.947, -5.678], [-4.033, 10.037, -5.621], [-4.019, 14.063, -5.688], [-6.015, 6.015, -4.253], [-6.015, 10.024, -4.253], [2.005, 6.015, -4.253], [-2.005, 2.005, -4.253], [-2.005, 6.015, -4.253], [-2.005, 10.024, -4.253], [-6.015, 8.019, -2.835], [2.005, 4.01, -2.835], [2.005, 8.019, -2.835], [-2.005, 4.01, -2.835], [-2.005, 8.019, -2.835], [-2.005, 12.029, -2.835], [-4.01, 4.01, -1.418], [-4.01, 8.019, -1.418], [-4.01, 12.029, -1.418], [0.0, 0.0, -1.418], [0.0, 4.01, -1.418], [0.0, 8.019, -1.418], [-4.01, 6.015, 0.0], [-4.01, 10.024, 0.0], [-4.01, 14.034, 0.0], [0.0, 2.005, 0.0], [0.0, 6.015, 0.0], [0.0, 10.024, 0.0], [-2.005, 2.005, 1.418], [-2.005, 6.015, 1.418], [-2.005, 10.024, 1.418], [-6.015, 6.015, 1.418], [-6.015, 10.024, 1.418], [2.005, 6.015, 1.418], [-2.005, 4.01, 2.835], [-2.005, 8.019, 2.835], [-2.005, 12.029, 2.835], [-6.015, 8.019, 2.835], [2.005, 4.01, 2.835], [2.005, 8.019, 2.835], [0.0, 0.0, 4.253], [0.0, 4.01, 4.253], [0.0, 8.019, 4.253], [-4.01, 4.01, 4.253], [-4.01, 8.019, 4.253], [-4.01, 12.029, 4.253], [-0.035, 1.989, 5.689], [0.031, 6.025, 5.668], [-0.018, 9.996, 5.656], [-4.009, 6.044, 5.706], [-4.047, 10.022, 5.707], [-3.985, 14.046, 5.701], [1.944, 9.94, 7.075], [-6.068, 9.96, 7.12], [-2.005, 9.975, 7.054], [2.026, 6.078, 7.088], [-1.966, 6.03, 7.059], [-6.013, 6.099, 7.154], [-1.968, 3.958, 8.38], [2.014, 4.033, 8.515], [1.985, 8.025, 8.639], [-3.832, 12.959, 9.533], [-1.879, 7.986, 8.584], [-1.82, 12.008, 8.541], [-6.04, 8.083, 8.769], [-0.104, 3.525, 9.868], [-3.975, 9.886, 10.037], [-0.13, 0.839, 10.056], [-3.751, 4.293, 9.988], [0.018, 8.334, 10.225], [-2.895, 6.665, 10.486], [2.035, 5.81, 11.218], [-1.881, 14.278, 11.299], [-0.87, 5.641, 11.544], [-0.14, 11.277, 12.219], [3.62, 7.972, 12.45], [-3.393, 8.202, 12.443], [-5.617, 11.142, 12.332], [-0.643, 2.977, 12.929], [-0.056, 8.319, 13.32], [-3.104, 5.569, 13.926], [-2.825, 11.214, 13.662], [-5.945, 8.794, 14.119], [2.688, 6.271, 14.523], [-2.107, 13.867, 14.755], [0.242, 5.55, 14.701], [-5.926, 11.883, 14.605], [2.769, 8.787, 14.826], [0.863, 10.72, 14.828], [-2.883, 8.482, 14.902], [-1.462, 4.267, 15.961], [0.41, 2.366, 15.919], [-4.001, 12.683, 15.96], [-1.102, 9.765, 16.015], [1.214, 7.426, 16.112], [-4.535, 7.149, 16.158], [-1.606, 7.178, 17.348], [-0.949, 12.447, 17.341], [-4.102, 9.916, 17.394], [-3.648, 15.325, 17.259], [1.241, 4.761, 17.383], [1.751, 9.937, 17.458], [-1.86, 4.611, 18.54], [-1.101, 9.762, 18.71], [-4.53, 7.205, 18.574], [-3.882, 12.6, 18.482], [-7.181, 9.944, 18.4], [1.242, 7.433, 18.764], [-0.444, 6.214, 20.103], [0.523, 11.178, 19.844], [-2.681, 8.382, 20.039], [-2.279, 13.888, 19.792], [-5.52, 11.231, 19.771], [3.168, 8.615, 19.793], [0.148, 8.794, 21.885], [-3.402, 5.778, 21.062], [-2.741, 11.113, 21.093], [-5.826, 8.529, 20.969], [-5.26, 13.923, 21.078], [-0.43, 3.317, 20.846]]}, "structure_relaxed_in_r2scan": {"lattice_angstrom": [[4.01, 8.019, 0.0], [-8.019, 8.019, 0.0], [-3.83, -1.389, 37.149]], "species": ["Cu", "Cu", "Cu", "As", "Cu", "As", "Cu", "As", "As", "Cu", "Cu", "Cu", "Cu", "La", "As", "La", "La", "La", "Cu", "As", "Ga", "Ga", "Ga", "Ga", "La", "Cu", "Ga", "Ga", "As", "As", "As", "As", "As", "As", "Ga", "Ga", "Ga", "Ga", "Ga", "Ga", "As", "As", "As", "As", "As", "As", "Ga", "Ga", "Ga", "Ga", "Ga", "Ga", "As", "As", "As", "As", "As", "As", "Ga", "Ga", "Ga", "Ga", "Ga", "Ga", "As", "As", "As", "As", "As", "As", "Ga", "Ga", "Ga", "Ga", "Ga", "Ga", "As", "As", "As", "As", "As", "As", "Ga", "Ga", "Ga", "Ga", "Ga", "Ga", "As", "As", "As", "As", "As", "As", "Ga", "Ga", "Ga", "Ga", "Ga", "Ga", "As", "As", "As", "Ga", "As", "As", "As", "Ga", "La", "Ga", "Ga", "Ga", "Ga", "La", "La", "As", "As", "As", "As", "As", "La", "La", "La", "La", "La", "Cu", "As", "Cu", "Cu", "Cu", "Cu", "Cu", "Cu", "Cu", "Cu", "Cu", "Cu", "Cu", "La", "La", "La", "La", "La", "La", "Cu", "Cu", "Cu", "Cu", "Cu", "Cu", "Cu", "Cu", "Cu", "Cu", "Cu", "Cu", "La", "La", "La", "La", "La", "La"], "cartesian_positions_angstrom": [[-1.852, 12.63, -14.854], [-2.522, 7.158, -14.848], [0.759, 9.848, -14.61], [-4.683, 10.073, -14.866], [-4.158, 15.201, -14.686], [0.983, 4.814, -14.275], [-4.128, 5.868, -13.594], [-1.009, 8.474, -13.49], [-2.017, 2.678, -12.696], [-3.883, 12.022, -13.336], [-2.517, 14.166, -13.148], [1.921, 2.692, -12.988], [-6.269, 12.817, -11.951], [-1.267, 5.455, -12.439], [-7.169, 8.405, -12.695], [-4.007, 8.607, -12.323], [1.908, 7.729, -12.442], [-0.972, 11.334, -12.084], [-3.987, 13.542, -11.39], [-4.03, 5.927, -11.1], [-0.737, 8.423, -10.854], [-4.609, 11.229, -10.866], [-2.228, 14.001, -9.887], [2.109, 5.892, -9.858], [0.342, 2.142, -10.256], [1.247, 9.901, -10.276], [-2.52, 9.95, -9.764], [-2.013, 6.378, -9.668], [-1.921, 3.98, -8.78], [-6.058, 8.095, -8.622], [1.989, 8.118, -8.744], [-1.937, 11.985, -8.478], [-5.918, 11.929, -8.474], [-2.184, 8.162, -8.111], [-4.032, 16.016, -7.182], [-3.88, 3.987, -7.179], [0.069, 8.066, -7.103], [-0.023, 3.977, -7.122], [-3.938, 12.008, -7.036], [-4.274, 7.991, -6.945], [-0.013, 1.973, -5.685], [0.011, 6.014, -5.711], [0.044, 10.049, -5.672], [-4.024, 5.948, -5.658], [-4.036, 10.025, -5.611], [-4.017, 14.05, -5.677], [-6.015, 6.015, -4.253], [-6.015, 10.024, -4.253], [2.005, 6.015, -4.253], [-2.005, 2.005, -4.253], [-2.005, 6.015, -4.253], [-2.005, 10.024, -4.253], [-6.015, 8.019, -2.835], [2.005, 4.01, -2.835], [2.005, 8.019, -2.835], [-2.005, 4.01, -2.835], [-2.005, 8.019, -2.835], [-2.005, 12.029, -2.835], [-4.01, 4.01, -1.418], [-4.01, 8.019, -1.418], [-4.01, 12.029, -1.418], [0.0, 0.0, -1.418], [0.0, 4.01, -1.418], [0.0, 8.019, -1.418], [-4.01, 6.015, 0.0], [-4.01, 10.024, 0.0], [-4.01, 14.034, 0.0], [0.0, 2.005, 0.0], [0.0, 6.015, 0.0], [0.0, 10.024, 0.0], [-2.005, 2.005, 1.418], [-2.005, 6.015, 1.418], [-2.005, 10.024, 1.418], [-6.015, 6.015, 1.418], [-6.015, 10.024, 1.418], [2.005, 6.015, 1.418], [-2.005, 4.01, 2.835], [-2.005, 8.019, 2.835], [-2.005, 12.029, 2.835], [-6.015, 8.019, 2.835], [2.005, 4.01, 2.835], [2.005, 8.019, 2.835], [0.0, 0.0, 4.253], [0.0, 4.01, 4.253], [0.0, 8.019, 4.253], [-4.01, 4.01, 4.253], [-4.01, 8.019, 4.253], [-4.01, 12.029, 4.253], [-0.022, 1.995, 5.693], [0.042, 6.022, 5.658], [-0.023, 10.004, 5.642], [-3.994, 6.044, 5.669], [-4.051, 10.018, 5.686], [-3.983, 14.044, 5.686], [1.941, 9.949, 7.073], [-6.047, 9.972, 7.14], [-2.016, 9.977, 7.042], [2.04, 6.068, 7.1], [-1.96, 6.022, 7.038], [-5.995, 6.111, 7.114], [-1.965, 3.967, 8.377], [2.055, 4.054, 8.542], [1.979, 8.02, 8.611], [-3.749, 12.898, 9.659], [-1.923, 7.978, 8.542], [-1.826, 12.03, 8.442], [-6.076, 8.051, 8.728], [-0.068, 3.509, 9.853], [-4.008, 9.849, 10.08], [-0.138, 0.827, 10.044], [-3.823, 4.258, 9.939], [-0.019, 8.302, 10.148], [-2.91, 6.612, 10.47], [2.07, 5.782, 11.266], [-1.89, 14.334, 11.447], [-0.866, 5.632, 11.494], [-0.134, 11.314, 12.192], [3.607, 7.99, 12.461], [-3.376, 8.166, 12.458], [-5.705, 11.072, 12.299], [-0.672, 2.995, 12.935], [-0.06, 8.329, 13.252], [-3.106, 5.559, 13.972], [-2.848, 11.215, 13.611], [-5.964, 8.819, 14.179], [2.663, 6.323, 14.526], [-2.108, 13.867, 14.737], [0.199, 5.591, 14.702], [-5.933, 11.927, 14.579], [2.768, 8.816, 14.828], [0.858, 10.686, 14.851], [-2.879, 8.503, 14.917], [-1.449, 4.259, 15.986], [0.4, 2.382, 15.94], [-3.997, 12.695, 15.958], [-1.083, 9.723, 16.01], [1.157, 7.449, 16.085], [-4.571, 7.18, 16.193], [-1.613, 7.178, 17.375], [-0.92, 12.425, 17.319], [-4.124, 9.927, 17.373], [-3.668, 15.332, 17.279], [1.279, 4.777, 17.352], [1.758, 9.912, 17.441], [-1.878, 4.614, 18.559], [-1.117, 9.732, 18.737], [-4.529, 7.176, 18.613], [-3.864, 12.589, 18.489], [-7.217, 9.969, 18.427], [1.282, 7.414, 18.772], [-0.387, 6.19, 20.064], [0.478, 11.188, 19.848], [-2.78, 8.437, 20.028], [-2.235, 13.839, 19.802], [-5.511, 11.232, 19.795], [3.187, 8.606, 19.808], [0.089, 8.736, 21.846], [-3.324, 5.791, 21.099], [-2.709, 11.136, 21.09], [-5.801, 8.516, 21.012], [-5.202, 13.927, 21.118], [-0.47, 3.349, 20.87]]}}], "notes_on_the_results": {"notes": ["in cells 1, 2, 3 and 4 the two interfaces together are rich in the semiconductor's anions, as the search could choose among a face's endings and add atoms; a real contact with fewer to draw on could have another barrier", "at electron barriers under 0.23 eV the Fermi level is inside r²SCAN's own conduction band, whose electrons may hold the barrier up", "in all of its cells the two crystals have mixed, so the interface isn't abrupt: the barrier there is that of the mixed layer found, and not of the contact's own crystal and face, and the interface energy includes the heat of that reaction, as far as this thin cell and short search let it go", "the search could add or remove atoms at the chemical potentials given, as if from a reservoir, and the interface energy includes what that gained; had the two crystals been their only source, with pure elements left over, the same cells would give −0.87 J/m², or less if those elements reacted in turn", "the calculated gap is 0.2 to 0.4 eV narrower than the measured one"]}, "run_times": ["structure search with the learned potential PET-MAD, 5 runs (87 to 162 atoms): 394 to 773 s each on 16 vCPUs (AMD EPYC, Intel Xeon).", "r²SCAN relaxation in our DFT code, 4 runs (87 to 162 atoms): 165 to 350 s each on 16 vCPUs (AMD EPYC, Intel Xeon).", "r²SCAN single point in our DFT code (137 atoms): 457 s on 60 vCPUs (AMD EPYC).", "r²SCAN single point in our DFT code, 2 runs (87 to 111 atoms): 190 to 232 s each on 16 vCPUs (AMD EPYC).", "r²SCAN single point in our DFT code (162 atoms): 232 s on 60 vCPUs (Intel Xeon)."]}